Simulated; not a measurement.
{"formula": "YWO4", "space_group": "Cmmm", "property": "lattice thermal conductivity", "of": {"temperature_K": 300}, "method": {"name": "harmonic phonons by finite displacements in r²SCAN+U", "program": "Our DFT code for the forces and phonopy 4.13 for the interpolation, with our own scripts for the force constants and sums", "known_error": "In our tests of r²SCAN, 11 of 136 crystals with a measured structure had an imaginary mode, and in 7 crystals whose lowest mode was at 20i to 73i cm⁻¹, VASP's lay within 9 cm⁻¹ of it."}, "notes": ["The modes are counted in a larger cell than the crystal's primitive one, and each wave holds several of the crystal's own. So Γ, the zone's boundary and a wave that doubles the cell are here the larger cell's, and no frequency counts as the crystal's value at one of those.", "Wavevectors q are in the reciprocal axes of the conventional cell.", "The values leave out spin–orbit coupling.", "The remaining notes are on the crystal's structure and ground state.", "The gap in r²SCAN+U may be too narrow, but a U on Mo or W can also open a gap in a crystal that is really a metal.", "The magnetic orders were compared without spin–orbit coupling, which is strong on W, and can change which is lowest.", "r²SCAN+U can choose the wrong magnetic order, or give one to a crystal that really has none.", "A U can give moments to a compound with one d electron that really has none, as it does the metal SrVO₃, and VO₂, whose ions really pair."], "caution": "Some of these results are doubtful; see the notes after them.", "values": {"conductivity_W_per_m_K": null}, "structure": {"cell": {"a": 6.79, "b": 6.983, "c": 3.308}, "sites": [["Y", "2a", 0, 0, 0], ["W", "2c", 0.5, 0, 0.5], ["O", "4h", 0.2215, 0, 0.5], ["O", "4i", 0, 0.3241, 0]], "relaxed_in": "r²SCAN+U (U = 3 eV on W)", "starting_structure": "a calculated one from the Alexandria database"}, "ground_state": {"method": "r²SCAN+U", "program": "our DFT code", "energy_above_hull_meV_per_atom": 74, "magnetic_order": "antiferromagnetic"}, "notes_on_the_results": {"notes": ["No conductivity was calculated, since the Boltzmann equation needs every phonon to be real.", "There are imaginary modes at 1 of the 8 wavevectors that were calculated. The lowest calculated mode is 46i cm⁻¹ at q = (0, 0, 1/2). It has 91% of its kinetic energy on O. O moves furthest. So the crystal would distort at 0 K, unless zero-point motion prevents it. Heat can make such a structure stable, which harmonic phonons can't show.", "The remaining notes are on the crystal's structure and ground state.", "Another structure of this formula, one built by analogy in space group P2/c, lies 70 meV per atom below the crystal.", "A U works against bonds between atoms of Mo or W, and favours moments in their place: in our tests with r²SCAN, it removed the pairs of MoO₂'s measured structure, and took the real La₂Mo₂O₇ from 9 to 67 meV per atom above the hull. Here such atoms have moments and lie near enough to bond, so those moments, the structure and any gap may be false, and the crystal may seem more stable than it is."]}, "run_times": {"this_property": ["Our DFT code, r²SCAN+U single point, 54 runs (spin-polarised): from 27 s (24 atoms, 96 k-points) to 3.0 min (48 atoms, 48 k-points) on 16 vCPUs (AMD EPYC), summing to 80 min.", "Our DFT code, PBEsol+U single point, 5 runs (24 atoms, spin-polarised): from 6 s (16 k-points, light settings) to 34 s (140 k-points) on 4 vCPUs, summing to 85 s.", "Our DFT code, PBEsol+U search for the lowest filling of the orbitals, 2 runs (24 atoms, 18 k-points, spin-polarised, light settings): 10 to 94 s each on 4 vCPUs (Intel Xeon).", "Our DFT code, PBEsol+U relaxation (24 atoms, 36 k-points, spin-polarised, 6 steps): 40 s on 4 vCPUs (Intel Xeon Platinum 8259CL).", "Our DFT code, PBEsol+U single point with band energies, 3 runs (24 atoms, 140 k-points, spin-polarised): from 43 s (bands at 24 k-points) to 99 s (bands at 67 k-points) on 4 vCPUs (Intel Xeon), summing to 3.7 min.", "Our DFT code, PBEsol+U DFPT permittivity and Born charges with their ground state (24 atoms, 60 k-points, 240-point k-mesh for the field's response in a reduced basis, spin-polarised): 2.8 min on 16 vCPUs (AMD EPYC).", "phonopy, phonon spectrum and thermal properties from given force constants (12 atoms): 3 s on 4 vCPUs (AMD EPYC).", "phonopy, phonon density of states from given force constants (12 atoms): 2 s on 4 vCPUs (AMD EPYC).", "Together these used 23 vCPU-hours."]}}